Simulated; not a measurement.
{"material": "amorphous In₄₀Sn₃₄Si₂₆ oxide", "nominal_atomic_percent": {"In": 14.29, "O": 64.29, "Si": 9.29, "Sn": 12.14}, "how_its_cells_were_made": "The learned potential PET-MAD-S 1.6 cooled 6 melts of about 98 atoms (starting temperature 3600 to 4200 K) at 79 to 93 K/ps, with its pressure corrected to DFT's, to 45% of their starting temperature, and then to 300 K in a few ps. VASP, in r²SCAN+rVV10 without spin, then relaxed each glass's atoms and volume at 0 K. Springs kept the hot anions from pairing. So fast a quench leaves more disorder than a real glass has, and the composition may really crystallise or unmix.", "cell": "Number 6 of 6. One cell's values scatter about the glass's.", "atoms_in_the_cell": {"In": 14, "O": 63, "Si": 9, "Sn": 12}, "structure": {"method": "A learned potential's quench, last relaxed in r²SCAN+rVV10 by our DFT code.", "cubic_cell_side_angstrom": 10.881, "positions_angstrom": {"In": [[0.06, 7.39, 6.18], [2.5, 10.32, 6.17], [10.77, 5.81, 3.11], [7.56, 9.8, 2.84], [2.75, 7.62, 0.89], [5.53, 6.48, 2.5], [3.55, 6.19, 8.7], [5.78, 0.89, 6.13], [7.9, 0.42, 8.62], [6.15, 8.44, 10.51], [2.82, 7.39, 4.52], [0.27, 2.51, 1.72], [5.4, 8.64, 7.01], [1.43, 10.27, 1.76]], "O": [[3.07, 0.56, 2.64], [2.68, 4.21, 8.34], [3.16, 3.51, 5.44], [4.83, 7.58, 0.91], [6.61, 7.99, 3.37], [6.48, 1.77, 8.06], [3.84, 5.86, 6.47], [9.94, 4.1, 2.2], [6.52, 5.05, 7.79], [9.74, 6.43, 7.79], [6.77, 5.16, 1.52], [0.33, 3.87, 6.85], [7.7, 10.69, 6.56], [5.13, 10.34, 10.19], [4.25, 8.81, 5.19], [9.07, 2.27, 7.3], [2.51, 9.51, 0.07], [3.95, 0.65, 5.07], [10.82, 8.76, 1.55], [1.84, 9.84, 8.02], [7.14, 7.58, 6.67], [8.57, 9.05, 4.59], [8.07, 8.78, 0.91], [1.94, 3.42, 2.85], [10.23, 4.82, 10.31], [5.66, 10.38, 1.78], [4.02, 4.66, 1.36], [7.55, 2.8, 1.65], [0.38, 2.13, 9.04], [1.54, 1.22, 5.25], [2.95, 8.74, 2.78], [0.79, 0.89, 0.37], [9.39, 6.58, 1.53], [4.42, 8.13, 8.81], [2.01, 6.55, 10.16], [10.2, 2.58, 4.79], [1.4, 8.72, 5.29], [7.21, 9.27, 8.86], [4.89, 1.91, 0.69], [9.48, 2.07, 0.18], [4.99, 5.33, 9.88], [8.66, 4.36, 6.01], [6.55, 5.52, 4.41], [7.17, 0.76, 0.01], [9.67, 10.85, 9.5], [3.37, 1.26, 9.32], [7.25, 6.75, 9.68], [5.94, 3.02, 5.84], [1.43, 6.46, 7.62], [10.13, 0.04, 5.4], [1.25, 5.92, 4.87], [9.6, 8.94, 7.0], [9.62, 6.64, 4.62], [6.22, 10.71, 4.27], [1.72, 5.9, 1.95], [1.78, 3.6, 0.4], [9.87, 7.81, 10.05], [3.99, 5.88, 3.74], [8.7, 0.48, 2.2], [4.84, 3.09, 3.45], [7.48, 4.15, 10.06], [4.55, 10.47, 7.39], [0.33, 0.88, 3.02]], "Si": [[9.85, 3.29, 6.24], [2.47, 4.46, 1.65], [6.5, 5.29, 9.4], [8.95, 9.95, 5.88], [10.55, 1.15, 10.08], [5.59, 0.48, 0.47], [8.22, 1.46, 1.07], [9.55, 8.09, 0.8], [0.06, 1.15, 4.6]], "Sn": [[4.9, 4.59, 5.08], [4.45, 10.12, 3.5], [8.68, 4.75, 0.72], [7.71, 7.08, 4.8], [3.05, 2.1, 3.99], [8.46, 7.82, 8.35], [5.64, 3.47, 1.65], [3.35, 10.13, 9.2], [2.19, 2.72, 9.5], [1.99, 4.79, 6.47], [0.22, 6.24, 9.31], [7.35, 3.39, 7.22]]}}, "density": {"method": "The volume that VASP's r²SCAN+rVV10 gave after the learned potential's quench.", "known_error": "It was 4% from the measured density (root mean square) in 45 oxide glasses and dense films.", "g_per_cm3": 5.53}, "thermal_conductivity": {"method": "Calculated by the harmonic theory of Allen and Feldman, in r²SCAN+rVV10 without spin, by our plane-wave PAW DFT code. That relaxed the cell's atoms again at its volume, to 0.003 eV/Å, and found its force constants by perturbation theory, at 500 eV and Γ. They were interpolated to 4×4×4 wavevectors, with the long-ranged forces of the Born charges. A mode's diffusivity sums its couplings to the others by the heat flux, and we gave that sum's delta function a Gaussian's standard deviation of 1.2 meV, which is four spacings of the lower half of the modes. The modes have Bose–Einstein statistics, and the structure is frozen at every temperature. Anharmonicity, the long free paths of sound waves, any electrons' heat and a film's interfaces are left out.", "known_error": "It usually reads low, and it failed its check on films. For about 55 bulk oxide glasses at room temperature, it gave a median 0.8 of the measured value, and 0.65 to 1.1 for eight in ten. About a quarter of those were measured as diffusivities, which we multiplied by our own heat capacities. For 19 oxide and nitride films the median was 0.8 too, but that range was 0.5 to 1.6, and it predicted the changes between one laboratory's films no better than assuming none. In–Zn and In–Ga–Zn oxides read 0.45 to 0.75, and no oxide of Hf or Zr could be checked. Other temperatures are nearly unchecked, and the cold values can be much lower still, as Si₃N₄'s was at 100 K.", "at_300_k_w_per_m_k": 0.633, "along_x_y_and_z_at_300_k_w_per_m_k": [0.686, 0.615, 0.597], "by_temperature_w_per_m_k": {"100 K": 0.367, "150 K": 0.475, "200 K": 0.548, "250 K": 0.598, "300 K": 0.633, "400 K": 0.676, "500 K": 0.701, "600 K": 0.715}}, "dielectric_response": {"method": "Perturbation theory in r²SCAN+rVV10 by our DFT code, on a shifted 2×2×2 mesh, with the ions' part from the harmonic modes at Γ. One soft mode can dominate that part in a cell.", "known_error": "These weren't themselves checked against measurements. In 356 oxide cells both constants were a median 2% above those of a method in VASP, whose static constant erred by about 25% against measured oxides. That one was 1.6 to 1.8 times too high for five of nine films with much La or Zr, and only 0.4 to 0.6 of the four highest measured constants, those of Nb₂O₅, SrTa₂O₆, LaLuO₃ and a bismuth borate.", "electronic_dielectric_constant": 3.67, "static_dielectric_constant": 11.1, "mean_born_charges_e": {"In": 3.27, "O": -1.95, "Si": 3.29, "Sn": 3.93}}, "run_times": ["r²SCAN+rVV10 relaxation, perturbation theory with a field and Allen–Feldman sums in our DFT code (98 atoms): 621 s on 16 vCPUs (AMD EPYC)."]}